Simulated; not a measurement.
{"series": "Selective deposition: each precursor, with no inhibitor, on two surfaces. The first is bare Mo(110), and the second is α-cristobalite SiO₂(101) with 4.9 Si–H per nm²", "what_changes": "the precursor", "about": "These values are gathered from the members' own records, and the series may have further members that aren't given here. A pair of members is compared in the methods that have both. The methods disagree on it if two put it in opposite orders, each by more than any stated margin, and it's otherwise too close to tell if one is within that margin. Signs are counted likewise. A percentage is null where the mean size is within the margin. Agreement between methods doesn't show that they're right.", "quantities": [{"quantity": "the precursor's binding energy on the first clean surface less that on the second, in eV, which is negative where the first binds it more strongly", "methods_and_checks": ["Plane-wave PAW DFT, on periodic slabs. Learned potentials quenched any glass and proposed the poses and paths, and r²SCAN+rVV10 refined the lowest, so it gives the structures, bond lengths and charges. The other functionals' energies are single points on those structures, with hybrids only where the slab has a gap. A lower pose or path may exist, and only a few sorts of first reaction were searched. This method's transition states missed our check against measurements: r²SCAN+rVV10 put 18 of 19, mostly of small molecules on silicon and metals, lower against the gas than experiments do, and was off by 0.38 eV on average (76% of their mean size, or 3.7 decades in a rate at 250 °C), and rev-vdW-DF2 by 0.30 eV (59%). A second check judged r²SCAN+rVV10's mean errors by pass marks that we fixed beforehand. Its measurements are mostly of small molecules, and its desorptions mostly of weakly bound ones, near 200 K. The 55 free-energy barriers to desorption from metals were 22% off, mostly too high, which passes, but is no better than guessing one value for all (rev-vdW-DF2 was 30% off, mostly too low, and misses). Without Au and Ag r²SCAN+rVV10's error is 32%, which would miss. The 31 on bare oxides and graphite were 18% off, which passes (rev-vdW-DF2 was 29% off, and misses). The 20 prefactors of desorption were 1.5 decades off, mostly too high, which only just passes, but is no better than guessing one value for all. The 16 free-energy barriers to a first reaction on metals were 26% off, mostly too low, which misses (rev-vdW-DF2 was 26% off, mostly too low, and misses). The 14 free-energy barriers to a layer's decomposition on metals were 51% off, mostly too high, which misses, and is no better than guessing one value for all (rev-vdW-DF2 was 50% off, and misses). The worst was four times too high, in a perfect layer that left its fragments no free site, and 3 more layers gave no value. The 10 chances that a precursor reacts at a collision were 4.2 decades off, too high in 8, which misses, and is no better than guessing one value for all (rev-vdW-DF2 was 4.0 decades off, too high in 8, and misses). About half of those references are our estimates from the dose that saturates a face, whereas the calculation is for its best site. The 12 chances that H₂ or CH₄ reacts at a collision with a metal were 1.6 decades off, too high in 12, which passes (rev-vdW-DF2 was 1.0 decades off, too high in 10, and passes). The 43 full layers' densities were 27% off, which misses. On metals the outcome was right for 42 of 43 molecules that react on heating, and 18 of 27 that leave whole, which misses. Another 5 of its slowest cases hadn't ended. No rate was checked for a precursor of Mo, Ru or Hf, on a native oxide, or for any precursor on a layer. These are calculated steps on ideal slabs, and no forecast of whether or where a film grows, even where the methods agree. A rule that we built on such steps called 22 of 50 published cases of selective deposition rightly (44%), where always saying “no selectivity” gets 25."], "members": [{"member": "Mo(CO)₆ [hexacarbonylmolybdenum]", "note": "Its binding on Mo(110) has these doubts. The bound molecule has a bond far longer than in the gas (Mo–C, by 22%), so it's only loosely called whole.", "r²SCAN+rVV10": -4.94, "rev-vdW-DF2": -4.44, "optB88-vdW": -3.99}, {"member": "MoCl₅ [molybdenum pentachloride]", "note": "Its binding on Mo(110) has these doubts. The search for poses also met a reacted state (MoCl₅ → MoCl₃* + Cl* + Cl*) at about -7.7 eV in r²SCAN+rVV10, below the bound molecule and every product on the surface that is given. No path to it is given, so the molecule may be held more firmly than these values and rates suggest.", "r²SCAN+rVV10": -6.32, "rev-vdW-DF2": -5.91, "optB88-vdW": -5.64}]}]}